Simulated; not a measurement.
{"formula": "InGaO3", "space_group": "P6_3/mmc", "property": "electric field gradients and quadrupole couplings", "method": {"name": "r²SCAN", "program": "dft", "known_error": "In our tests on 74 crystals, 83 quadrupole couplings of various elements lay typically 10% from the measured ones, and within 25% four times in five, though small ones can be far off."}, "notes": ["The gradients are for atoms at rest. Vzz is the tensor's principal value of largest size. A coupling is the size of eQVzz/h, for the isotope's tabulated quadrupole moment Q (Stone, IAEA, INDC(NDS)-0833, 2021). A site's number counts its element's sites in the structure's order.", "Spin–orbit coupling is left out, which can move the gradients at and beside In. In our tests it moved some heavy elements' by next to nothing, and Bi's in Bi₂Se₃ by over half.", "The remaining notes are on the crystal's structure and ground state.", "The gap of an oxide of Zn, Cd, In or tetravalent Sn in r²SCAN is often half the real one."], "structure": {"cell": {"a": 3.321, "c": 12.046}, "sites": [["In", "2a", 0, 0, 0], ["Ga", "2c", "1/3", "2/3", 0.25], ["O", "2b", 0, 0, 0.25], ["O", "4f", "1/3", "2/3", 0.0875]], "relaxed_in": "r²SCAN", "starting_structure": "a measured one from the Crystallography Open Database"}, "values": {"sites": {"In": {"Vzz_1e21_V_per_m2": 8.24, "asymmetry": 0.0, "isotope": "115In", "quadrupole_coupling_size_MHz": 154, "highest_NQR_line_MHz": 25.6}, "Ga": {"Vzz_1e21_V_per_m2": -4.36, "asymmetry": 0.0, "Vzz_axis": "along c (towards a neighbouring O)", "isotope": "69Ga", "quadrupole_coupling_size_MHz": 18.0, "highest_NQR_line_MHz": 9.0}, "O1": {"Vzz_1e21_V_per_m2": -11.5, "asymmetry": 0.0, "isotope": "17O", "quadrupole_coupling_size_MHz": 7.15, "highest_NQR_line_MHz": 2.14}, "O2": {"Vzz_1e21_V_per_m2": 1.92, "asymmetry": 0.0, "isotope": "17O", "quadrupole_coupling_size_MHz": 1.19, "highest_NQR_line_MHz": 0.357}}}, "ground_state": {"method": "r²SCAN", "program": "dft", "energy_above_hull_meV_per_atom": 0, "magnetic_order": "none"}, "notes_on_the_results": {"notes": ["By Löwdin's projections, Ga's p orbital along the axis of Vzz holds 0.45 electrons, and the two across it 0.40 each on average. These counts move charge from anions to cations, so they compare only between sites with like neighbours, and to about 0.03 electron. So small an imbalance says little about the gradient."]}, "run_times": {"this_property": ["r²SCAN single point with electric field gradients (10 atoms, 363 k-points): 11 s on 4 vCPUs (Intel Xeon).", "r²SCAN single point (10 atoms, 363 k-points): 3 s on 4 vCPUs (AMD EPYC).", "Together these used 56 vCPU-seconds."]}}